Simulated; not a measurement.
{"formula": "YPd7Bi2", "space_group": "I4/mmm", "property": "optical response and colour of a metal", "method": {"name": "r²SCAN", "program": "dft", "known_error": "In our tests on 21 metals, its reflectance near 633 nm missed the measured one by 4 percentage points in the median, but by 19 to 28 in copper, TiN and AuAl₂, and in an earlier test by 38 in VN."}, "notes": ["The spectrum is that of independent particles, without local fields or spin–orbit coupling. The free electrons' damping isn't calculated, but taken as 0.1 eV. The transitions between bands are smeared by 0.1 eV, and their lifetimes, which would smooth peaks and dips, are left out.", "A reflectance is a flat surface's at normal incidence, and the colour is that of its mirror reflection in daylight. They and ε are means over polarisations. The film is free-standing and has that mean ε, and the sunlight is AM1.5G. The sphere is far smaller than the wavelength, and a value for a range is a mean over photon energy.", "The lowest plasmon is taken as the first energy at which ε₁ rises through zero with an ε₂ under 2, or under 5 if that zero is sharp."], "structure": {"cell": {"a": 4.049, "c": 23.618}, "sites": [["Y", "2a", 0, 0, 0], ["Pd", "2b", 0, 0, 0.5], ["Pd", "4d", 0, 0.5, 0.25], ["Pd", "8g", 0, 0.5, 0.0879], ["Bi", "4e", 0, 0, 0.332]], "relaxed_in": "r²SCAN", "starting_structure": "a calculated one from the Alexandria database"}, "values": {"unscreened_plasma_energy_of_free_electrons_eV": 3.74, "polarisation_of_plasmon_and_onset": "none, as they are those of the mean ε", "lowest_plasmon_eV": null, "interband_onset_eV": null, "reflectance_percent": {"450 nm": 54, "550 nm": 60, "633 nm": 56, "650 nm": 56}, "permittivity_at_633_nm": {"ε1": 1.8, "ε2": 25}, "interband_ε2": {"0.5 eV": 48, "0.75 eV": 63, "1 eV": 28, "1.25 eV": 25, "1.5 eV": 25, "2 eV": 25, "3 eV": 13, "5 eV": 6.8}, "colour_CIELAB": {"L*": 81, "a*": -2, "b*": 4, "C*": 4}, "sunlight_absorbed_by_an_opaque_piece_percent": 41, "daylight_through_a_10_nm_film_percent": 20, "width_of_hyperbolic_range_eV": 0.0, "absorption_of_a_small_sphere_in_water_um2_per_um3": {"400 to 700 nm": 15, "700 to 1350 nm": 5.4}, "mean_interband_ε2_from_800_to_2500_nm": 38}, "ground_state": {"method": "r²SCAN", "program": "dft", "energy_above_hull_meV_per_atom": 52, "magnetic_order": "none"}, "notes_on_the_results": {"notes": ["The free electrons' plasma energy is 3.74 eV (3.7 across c and 3.8 along c). The mean ε₁ first rises through zero at 0.53 eV, but with an ε₂ of 59 that is too damped to count as a plasmon. The mean ε has no plasmon up to 24 eV.", "Up to 8 eV, the mean ε₂ of the transitions between bands has a local peak of 69 at 0.7 eV. It is already over 1 at 0.3 eV, the lowest energy that is looked at, so no onset is given.", "At 633 nm, by axis, ε is 5.9 + 23i across c and −6.4 + 28i along c. Depending on the polarisation, it reflects 53% across c and 63% along c, a contrast of 10 points.", "The absorption of a small sphere of it in water has no strong, clear peak between 0.5 and 5 eV, but rises to 73 μm² per μm³ by 5 eV. The sphere's plasmon needs ε₁ near −3.5 and a small ε₂.", "From 1.54 eV to 2.11 eV, ε₁ is negative for one polarisation and positive for another, and that is the widest of several such stretches. But to count as hyperbolic it has to be larger in size than ε₂ in both, and no such range is 0.05 eV wide. Within that stretch it comes nearest at 1.76 eV, where ε is 6.4 + 21i across c and −9.6 + 32i along c."]}, "run_times": {"this_property": ["r²SCAN single point with independent-particle optics (10 atoms, 324 k-points, 162-point k-mesh for the optics, 181 bands, k·p interpolation between the k-points): 2.6 min on 4 vCPUs (AMD EPYC)."]}}